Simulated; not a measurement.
{"formula": "RbDyO2", "space_group": "R-3m", "property": "point defect", "of": {"defect": "interstitial O"}, "method": {"name": "HSE06 supercell at one k-point, with the atoms held where r²SCAN left them after a search in PBEsol, and corrected for its size", "program": "VASP 6.6.1, with our DFT code for the band gap and the permittivities, and pydefect 0.10.1 for the correction"}, "notes": ["Charges from +2 to −2 were calculated, in a supercell of 48 atoms whose images lie 9.7 Å apart. There, at one mean-value k-point, away from Γ, VASP relaxed 17 defect structures with PBEsol, and then, with r²SCAN, the best at each charge that the defect held. A relaxation stops, often at its first step in the second functional, once it is predicted to gain under 4 meV more in the first or 8 meV in the second, and that gain is counted. One that runs out of steps may have up to 50 meV left. The size correction (after Kumagai and Oba) uses a static permittivity of 10.0 to 17.0 by axis.", "Each charge's spin was chosen at a k-point that splits degenerate levels, and in PBEsol unless another came close there, so a higher one may be the true one. Only its likeliest places were calculated, so a lower one may have been missed. Only the nearest neighbours are listed, so longer bonds may be left out.", "The remaining notes are on the crystal's structure and ground state.", "Dy is calculated as trivalent, with its 4f electrons held in the core, so their moment and levels are left out. Its PAW file is pslibrary's, regenerated with an added f projector that was set by agreement with VASP.", "The gap in r²SCAN is usually too narrow, but the 4f levels that are left out, above all Pr's and Tb's, can really lie inside a wide gap, and make the real one narrower still."], "caution": "Some of these results are doubtful; see the notes after them.", "structure": {"cell": {"a": 3.478, "c": 19.527}, "sites": [["Rb", "3a", 0, 0, 0], ["Dy", "3b", 0, 0, 0.5], ["O", "6c", 0, 0, 0.2253]], "relaxed_in": "r²SCAN", "starting_structure": "a measured one from the Crystallography Open Database"}, "values": {"host_band_gap_eV": 5.08, "stable_charges": [1, 0, -2], "transition_levels": [{"charges": "+1/0", "above_valence_band_eV": 0.67, "below_conduction_band_eV": 4.41}, {"charges": "0/-2", "above_valence_band_eV": 3.26, "below_conduction_band_eV": 1.82}]}, "ground_state": {"method": "r²SCAN", "program": "our DFT code", "energy_above_hull_meV_per_atom": 0, "magnetic_order_without_4f_moments": "none"}, "notes_on_the_results": {"notes": ["VASP then ran HSE06 on five of the defect's structures and on the perfect cell, with the atoms held. Those are the states that were stable in r²SCAN or might become so, and the hybrid hasn't tested any other charge. The valence-band top is the perfect cell's highest level, moved by r²SCAN's step from its k-point to the true top, and the gap of 5.1 eV is HSE06's by our DFT code. The 4f electrons of Dy are held in the core, so any band edge, level or trapping that they would bring is left out.", "A carrier is widely spread in the hybrid. In so small a cell its exchange with itself and the size correction then make its level too deep, so that isn't settled.", "A charge of +2 isn't counted, since its last carriers are probably the band's own, which only so small a cell holds near the defect.", "As the Fermi level rises through the gap, the defect's charge seems to go from +2 to +1, then 0, then −2. (+2/+1) isn't settled, and came out 0.05 eV above the valence-band top and 5.03 eV below the conduction-band bottom. (+1/0) lies 0.67 eV above the valence-band top and 4.41 eV below the conduction-band bottom. (0/−2) lies 3.26 eV above the valence-band top and 1.82 eV below the conduction-band bottom. It takes more than one electron at once (negative U), and there the charge −1 lies 0.15 eV higher.", "Counting from the valence-band top, the study from r²SCAN's energies, in the same gap, has (+1/0) at 0.91 eV; (0/−2) at 3.17 eV.", "At a charge of −2, it has 1 Dy at 2.03 Å and 3 Rb at 2.41 Å. At a charge of 0, it has 1 O at 1.49 Å, and one O atom has moved 0.8 Å away from it. At a charge of +1, with one unpaired electron and 68% of the atoms' spin on two O, it has 1 O at 1.42 Å. At a charge of +2, with two unpaired electrons and 71% of the atoms' spin on four O, it has 1 O at 1.39 Å.", "At a charge of +1, HSE06 leaves a force of 2.6 eV/Å, net of any in the perfect cell, on an atom, so that state might gain up to some tenths of an eV by relaxing. At a charge of +2 a carrier has a wide orbital, which in so small a cell gains up to 0.16 eV too much by exchange with itself, so it may be bound that much less.", "That near the valence-band top, and at so high a charge, (+2/+1) may not lie in the gap at all, given the error of the correction for the cell's size.", "HSE06 often makes so wide a gap too narrow, by a few tenths of an eV or, in the widest, by over 2 eV, so levels may lie further from one edge or both than is given, and one just inside the true gap may be missed.", "Another form of this crystal is 2 meV per atom lower, so this one may be unstable to a distortion that this supercell can't hold."], "on_the_method": {"known_error": "This sort of defect wasn't checked systematically, but donors' levels deeper than 0.1 eV were 0.3 eV from measured ones on average, and anion vacancies' 0.5 eV."}}, "run_times": {"this_property": ["Our DFT code, r²SCAN single point (4 atoms, 196 k-points): 5 s on 4 vCPUs (AMD EPYC).", "Our DFT code, HSE06 single point with band energies (4 atoms, 81 k-points, bands at 2 k-points): 19 s on 16 vCPUs (AMD EPYC).", "Our DFT code, r²SCAN single point with band energies (4 atoms, 432 k-points, bands at 4 k-points): 7 s on 4 vCPUs (AMD EPYC).", "Our DFT code, r²SCAN DFPT Γ-point phonons, permittivity and Born charges with their ground state (4 atoms, 196 k-points, 256-point k-mesh for the field's response in a reduced basis, 672-point k-mesh for the sum of the electric susceptibility): 99 s on 4 vCPUs (Intel Xeon 6975P-C).", "pydefect, finite-size charge corrections, 20 runs: 2 to 4 s each on 4 vCPUs, summing to 56 s.", "Its runs, timed or not, include those on the perfect crystal, and the semilocal search for the defect's structures."]}}